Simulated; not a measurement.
{"formula": "TlFeCr2O8", "space_group": "C2/m", "property": "electric field gradients and quadrupole couplings", "method": {"name": "r²SCAN+U (U = 2.5 eV on Fe and 1 eV on Cr)", "program": "dft", "known_error": "In our tests on 74 crystals, none a known magnet or with a U, 83 quadrupole couplings lay typically 10% from the measured ones, but small ones can be far off, and in four salts with nearly degenerate d orbitals Fe's Mössbauer splittings were mostly 1.6 to 3 times too large."}, "notes": ["The gradients are for atoms at rest. Vzz is the tensor's principal value of largest size. A coupling is the size of eQVzz/h, for the isotope's tabulated quadrupole moment Q (Stone, IAEA, INDC(NDS)-0833, 2021). A site's number counts its element's sites in the structure's order.", "Spin–orbit coupling is left out, which can move the gradients at and beside Tl. In our tests it moved some heavy elements' by next to nothing, and Bi's in Bi₂Se₃ by over half.", "We haven't compared a gradient at Tl with measurement, so the known error doesn't cover it.", "The gradients are those of the magnetic state, whose order, uneven filling of the orbitals or slight distortion can give a site a gradient or an asymmetry that the structure's symmetry forbids. Where it makes a site's atoms differ, the largest is given. An NQR line leaves out the hyperfine field of that order, which would split it.", "The remaining notes are on the crystal's structure and ground state.", "In our tests on oxides, the gap in r²SCAN with a U missed measured ones by 0.5 eV on average, and was about as often too wide as too narrow.", "r²SCAN+U can choose the wrong magnetic order, or give one to a crystal that really has none."], "caution": "Some of these results are doubtful; see the notes after them.", "structure": {"cell": {"a": 8.698, "b": 5.509, "c": 7.824, "beta": 95.3}, "sites": [["Tl", "2a", 0, 0, 0], ["Fe", "2c", 0, 0, 0.5], ["Cr", "4i", 0.3746, 0, 0.7041], ["O", "4i", 0.2263, 0, 0.5592], ["O", "4i", 0.321, 0, 0.8943], ["O", "8j", 0.02, 0.2517, 0.3198]], "relaxed_in": "r²SCAN+U (U = 2.5 eV on Fe and 1 eV on Cr)", "starting_structure": "a calculated one from the Materials Project"}, "values": {"sites": {"Tl": {"Vzz_1e21_V_per_m2": -10.7, "asymmetry": 0.13}, "Fe": {"Vzz_1e21_V_per_m2": 0.34, "asymmetry": 0.3}, "Cr": {"Vzz_1e21_V_per_m2": 0.86, "asymmetry": 0.88, "isotope": "53Cr", "quadrupole_coupling_size_MHz": 3.13, "highest_NQR_line_MHz": 1.76}, "O1": {"Vzz_1e21_V_per_m2": 4.25, "asymmetry": 0.54, "Vzz_axis": "towards a neighbouring Cr", "isotope": "17O", "quadrupole_coupling_size_MHz": 2.63, "highest_NQR_line_MHz": 0.75}, "O2": {"Vzz_1e21_V_per_m2": 1.92, "asymmetry": 0.14, "Vzz_axis": "towards a neighbouring Cr", "isotope": "17O", "quadrupole_coupling_size_MHz": 1.19, "highest_NQR_line_MHz": 0.354}, "O3": {"Vzz_1e21_V_per_m2": 5.0, "asymmetry": 0.22, "Vzz_axis": "at 15° to its shortest bond (to Cr)", "isotope": "17O", "quadrupole_coupling_size_MHz": 3.09, "highest_NQR_line_MHz": 0.919}}}, "ground_state": {"method": "r²SCAN+U", "program": "dft", "energy_above_hull_meV_per_atom": 0, "magnetic_order": "antiferromagnetic"}, "notes_on_the_results": {"notes": ["By Löwdin's projections, O1's p orbital along the axis of Vzz holds 1.53 electrons, and the two across it 1.63 each on average; O2's p orbital along the axis of Vzz holds 1.48 electrons, and the two across it 1.56 each on average; O3's p orbital along the axis of Vzz holds 1.53 electrons, and the two across it 1.65 each on average. These counts move charge from anions to cations, so they compare only between sites with like neighbours, and to about 0.03 electron. In our tests an imbalance of under 0.2 electron followed the gradient poorly.", "Where the asymmetry is near 1, Vzz's sign and axis say little.", "The remaining notes are on the crystal's structure and ground state.", "Learned potentials relaxed some other structures of this formula and put them higher, and DFT didn't calculate them, so one may still be lower."]}, "run_times": {"this_property": ["r²SCAN+U single point with electric field gradients (24 atoms, 120 k-points, spin-polarised): 27 s on 16 vCPUs (AMD EPYC).", "r²SCAN+U single point (24 atoms, 120 k-points, spin-polarised): 32 s on 16 vCPUs (AMD EPYC).", "Together these used 16 vCPU-minutes."]}}